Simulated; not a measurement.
{"formula": "Cd4Al6O12Te", "space_group": "I-43m", "property": "band gap", "method": {"name": "HSE06, without phonons or spin–orbit coupling, but for the values that name the coupling", "program": "dft", "known_error": "In our tests on 150 semiconductors to which it gave 1 to 4 eV, HSE06 missed the measured gap by 0.3 eV on average, and was up to about 1 eV too narrow in ionic ones."}, "notes": ["HSE06's band edges were sought on its k-mesh, at points where the ground state's bands lie at or near their edges, and where its own levels pointed to a narrower gap. So a place that symmetry doesn't fix is usually taken from those bands, and is only rough.", "The change that spin–orbit coupling makes to the gap is from HSE06 made self-consistent with it.", "In our tests on 16 gaps under 4 eV, HSE06 with the coupling was 0.2 eV narrower than measured on average, and it can be 1 eV narrower in an ionic crystal.", "Coordinates of k are in the reciprocal axes of the conventional cell."], "values": {"band_gap_eV": 3.87, "gap_type": "indirect, but nearly direct", "valence_top_at": "near k = (0.5, 0.5, 0.33)", "conduction_bottom_at": "Γ", "least_direct_gap_eV": 3.89, "least_direct_gap_at": "Γ", "band_gap_with_spin_orbit_eV": 3.72, "least_direct_gap_with_spin_orbit_eV": 3.73}, "structure": {"cell": {"a": 8.977}, "sites": [["Cd", "8c", 0.1799, 0.1799, 0.1799], ["Al", "12d", 0.25, 0.5, 0], ["O", "24g", 0.1436, 0.1436, 0.4207], ["Te", "2a", 0, 0, 0]], "relaxed_in": "r²SCAN", "starting_structure": "a calculated one from the Materials Project"}, "ground_state": {"method": "r²SCAN", "program": "dft", "energy_above_hull_meV_per_atom": 0, "band_gap_eV": 3.13, "band_gap_with_spin_orbit_eV": 3.01, "magnetic_order": "none"}, "run_times": {"this_property": ["HSE06 single point with band energies, 2 runs (23 atoms, 3×3×3 k-mesh): 28 s (bands at 2 k-points) and 52 s (bands at 4 k-points) on 16 vCPUs (AMD EPYC).", "HSE06+SOC single point with band energies (23 atoms, 3×3×3 k-mesh, bands at 2 k-points): 5.6 min on 32 vCPUs (AMD EPYC).", "Together these used 3.4 vCPU-hours."]}}